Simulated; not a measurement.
{"formula": "Sr2GeSe4", "space_group": "Ama2", "property": "point defect", "of": {"defect": "Sr vacancy", "site": ["Sr", "4b", 0.25, 0.1921, 0.4456]}, "method": {"name": "r²SCAN+rVV10 supercell at one k-point, searched from several starting structures in PBEsol, corrected for its size, and set against HSE06's band edges", "program": "VASP 6.6.1, with our DFT code for the band edges and the permittivity, and pydefect 0.10.1 for the correction", "known_error": "This sort of defect wasn't checked systematically, but donors' levels deeper than 0.1 eV were 0.4 eV from measured ones on average, and anion vacancies' 0.6 eV, and localised holes were up to 0.8 eV too deep; formation energies were 0.5 eV off for Schottky and Frenkel pairs, nearly all in halides, and a like calculation of neutral oxygen vacancies was 0.8 eV off."}, "notes": ["Charges from +4 to −2 were calculated, in a supercell of 56 atoms whose images lie 12.7 Å apart. There, at one mean-value k-point, away from Γ, VASP relaxed 52 defect structures with PBEsol, and then, with r²SCAN+rVV10, the best at each charge that the defect held. A relaxation stops, often at its first step in the second functional, once it is predicted to gain under 4 meV more in the first or 8 meV in the second, and that gain is counted. One that runs out of steps may have up to 50 meV left. The size correction (after Kumagai and Oba) uses a static permittivity of 10.8 to 11.2 by axis. Of two sites it is on the one that is lowest at a charge of −2, by 0.15 eV in PBEsol. Its other charges were started only there, and on another site its levels may differ.", "The remaining notes are on the crystal's structure and ground state.", "The gap in r²SCAN+rVV10 is typically 20 to 30% too narrow, by our tests."], "caution": "Some of these results are doubtful; see the notes after them.", "structure": {"cell": {"a": 10.277, "b": 10.537, "c": 7.426}, "sites": [["Sr", "4a", 0, 0, 0], ["Sr", "4b", 0.25, 0.1921, 0.4456], ["Ge", "4b", 0.25, 0.2749, 0.9635], ["Se", "4b", 0.25, 0.0763, 0.8119], ["Se", "4b", 0.25, 0.4312, 0.7342], ["Se", "8c", 0.0605, 0.2828, 0.1435]], "relaxed_in": "r²SCAN+rVV10", "starting_structure": "a measured one from the Crystallography Open Database"}, "values": {"host_band_gap_eV": 2.7, "stable_charges": [2, 0, -1, -2], "further_charges_may_be_stable": true, "transition_levels": [{"charges": "+2/0", "above_valence_band_eV": 0.54, "below_conduction_band_eV": 2.16}, {"charges": "0/-1", "above_valence_band_eV": null, "below_conduction_band_eV": null}, {"charges": "-1/-2", "above_valence_band_eV": 0.99, "below_conduction_band_eV": 1.71, "kind": "hole localised at the defect"}], "formation_energy_with_fermi_level_at_valence_band_top_eV": {"+2": 0.85, "0": 1.94, "-1": 2.5, "-2": 3.49}, "formation_energy_with_fermi_level_in_mid_gap_eV": 0.79, "growth_for_these_energies": {"favours_the_defect": "most", "chemical_potentials_from_elements_at_0_K_eV": {"Sr": -4.73}, "in_equilibrium_with": ["solid Sr₂GeSe₅ (structure by analogy)", "solid GeSe₂ from the Materials Project"]}, "opposite_growth": {"chemical_potentials_from_elements_at_0_K_eV": {"Sr": -4.41}, "in_equilibrium_with": ["solid SrSe from the Materials Project", "solid Sr₂Ge₂Se₅ from the Materials Project"], "adds_to_formation_energy_eV": 0.32}, "unpaired_electrons": {"+2": 0, "0": 0, "-1": 1, "-2": 0}, "capture_of_a_carrier": {"charge_before": -1, "captures": "electron", "zero_phonon_line_eV": 1.71, "relaxation_energy_eV": 0.56, "mean_phonon_energy_meV": 18, "huang_rhys_factor": 30.6, "classical_barrier_to_nonradiative_capture_eV": 0.58, "emission_peak_if_radiative_eV": 1.15, "emission_width_at_300_K_eV": 0.41}}, "ground_state": {"method": "r²SCAN+rVV10", "program": "our DFT code", "energy_above_hull_meV_per_atom": 0, "magnetic_order": "none"}, "notes_on_the_results": {"notes": ["Aligned by the mean electrostatic potential, HSE06's valence-band top lies 0.32 eV below r²SCAN+rVV10's, and its conduction-band bottom 0.25 eV above r²SCAN+rVV10's, whose gap is 2.12 eV with the supercell's settings. Unless it is said below, a deep level stays put while those edges move, so its depth changes by that edge's shift.", "The level (+2/0) is where those two charges cross, but the charge +1 may be stable between them, since its electron might trap itself in so polar a crystal, and no distortion that would trap it was calculated. The charge of 0 may not be stable at all, since the state at a charge of +1 may lie lower. The level (0/−1) isn't settled, since if the localised hole comes out too deep, it comes out too near the valence band. The crossing (0/−2) doesn't depend on that, and lies 0.78 eV above the valence-band top. At the level (−1/−2) the hole is localised on a single Se (one with 1 Ge and 3 Sr neighbours). Its energy is taken from the orbital that it empties, in the distorted cell with that orbital filled, since r²SCAN would spread it out, and moves with the valence-band top from r²SCAN to HSE06.", "At a charge of −2, its 7 nearest Se (at first 2.98 to 3.52 Å away) move by up to 0.3 Å outwards and 0.3 Å inwards. At a charge of 0, one Se atom nearby moves 1.5 Å, and then has 1 Se at 2.43 Å and 1 Ge at 2.51 Å. At a charge of +2, one Se atom nearby moves 3.3 Å, into the empty site, and then has 2 Se at 2.34 to 2.40 Å. At a charge of −1 the defect has the localised hole. 70% of its orbital is on one Se. The Se's bond to Ge, of 2.36 Å, lengthens by 0.04 Å, and its 3 bonds to Sr, of 3.15 to 3.34 Å, lengthen by between 0.13 and 0.74 Å. The Se moves 0.44 Å relative to those neighbours.", "At a charge of −1 the defect can capture an electron from the conduction-band bottom, which frees 1.71 eV. The atoms then move, by 8.8 amu^½ Å in mass-weighted distance, and give 0.56 eV to phonons, so the emission peaks at 1.15 eV. Of that relaxation, 0.17 eV is the correction for the cell's size, mostly for the ions' polarisation beyond it. The motion and its forces are only those within the cell. By the forces that set off that motion, the phonons' mean energy is 18 meV, and so the Huang–Rhys factor is 31. That makes the band 0.24 eV wide at half its height in the cold, and 0.41 eV at 300 K. The two states' parabolas cross 0.58 eV up, which is the classical barrier to capture without light. Any error in HSE06's gap passes into these energies. Stiff modes rule the phonons' mean energy, so the Huang–Rhys factor is a lower bound. In our tests in GaN, this method's emission peaks were 0.15 to 0.9 eV too low.", "At a charge of +4, +2, +1 and 0 at least one starting structure didn't settle, or rearranged the whole cell, and is left out. At a charge of 0 or above, the vacancy's holes can bond the anions around it in many ways. So further starting structures brought those anions together, or moved one towards the empty site. The most promising new structures, if any, were also relaxed in r²SCAN+rVV10, and count where it finds them clearly lower. A still lower one isn't ruled out.", "These further numbers aren't settled. A state at a charge of +1 isn't counted, since this method can't put a further, loosely held hole on the same footing as the trapped first one. If it is counted, then by r²SCAN+rVV10's own states, at +4, +3, +2, +1, 0, −1 and −2, without the trapped one, the metastable (+2/+1) lies 0.86 eV above the valence-band top.", "These numbers aren't settled, and are only for information. Counted from the valence-band top, the runs put the level (0/−1) at 0.56 eV.", "With the Fermi level less than 0.96 eV below the conduction-band bottom its energy is below zero, so it would form until it had pushed the Fermi level back.", "The charge −1 is stable by only 0.22 eV, which is within this method's error, so it may not be stable at all. Only the nearest neighbours are listed, so longer bonds may be left out. HSE06 often makes so wide a gap too narrow, by a few tenths of an eV or, in the widest, by over 2 eV, so levels may lie further from one edge or both than is given, and one just inside the true gap may be missed. The edges' error also passes into the formation energies of charged states, and of those with a shallow or localised carrier."]}, "run_times": {"this_property": ["Our DFT code, r²SCAN single point, 2 runs (14 atoms): 21 s (32 k-points) and 46 s (96 k-points) on 4 vCPUs (Intel Xeon Platinum 8488C).", "Our DFT code, r²SCAN single point with band energies (14 atoms, 32 k-points, bands at 54 k-points): 19 s on 16 vCPUs (AMD EPYC).", "Our DFT code, r²SCAN single point with band energies, 2 runs (14 atoms): 19 s (32 k-points, bands at 8 k-points) and 31 s (63 k-points, bands at 4 k-points) on 4 vCPUs (AMD EPYC).", "Our DFT code, HSE06 single point with band energies (14 atoms, 32 k-points, bands at 1 k-point): 2.8 min on 16 vCPUs (AMD EPYC).", "Our DFT code, r²SCAN DFPT Γ-point phonons, permittivity and Born charges with their ground state (14 atoms, 48 k-points, further k-points of its own for the field's response): 1.7 min on 16 vCPUs (AMD EPYC).", "pydefect, finite-size charge corrections, 55 runs: 2 to 4 s each on 4 vCPUs (AMD EPYC), summing to 2.2 min.", "Its runs, timed or not, include those on the perfect crystal, and any on an element, but not those behind its hull of competing phases."]}}